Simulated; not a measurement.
{"formula": "Ca3Ga2As4", "space_group": "Pnnm", "property": "orbital make-up of the electronic states", "method": {"name": "r²SCAN, with Löwdin's projections of the states", "program": "our DFT code", "known_error": "In our tests on 61 crystals, our DFT code and VASP agreed within 0.05 eV on a centre and 1 point on a share nine times in ten, but another choice of orbitals often changes a share by 10 to 60% of itself, and typically moves a centre by 0.1 eV, or by 0.3 for an early metal's d and 0.7 for a metal's p."}, "notes": ["Our DFT code projects the states on free atoms' orbitals, made orthogonal by Löwdin's method, and our own script averages over energy, so counts and shares are approximate.", "A shell's centre is the mean energy of the middle 80% of its filled states, over all its element's atoms, and its marks are the means around their 10% and 90% points. Its count includes its share of the bonds, so a formally empty shell has one too.", "Energies are from the valence-band top, and states are counted down to −17 eV. A shell may have gaps between its marks, so its centre is a mean and needn't be a level. Weight in a distant band can pull a mark far out, and the centre too.", "The shares of the highest filled and the lowest empty state are means over any states that are degenerate with them. Those within 0.3 eV can differ, since a flatter band nearby can outweigh that state.", "The rest of the states lies in shells that aren't named, such as most elements' outer s, or in no orbital, as between the atoms. Most metals' empty p shells aren't projected on, so their neighbours' counts and shares take in part of that weight.", "The empty d shell of Ca is projected on for the shares, and not for the counts.", "The d shell of Ca is wide enough to take in part of the neighbours' states, so its weight in the filled states can be too high."], "caution": "The crystal's structure or ground state is in some doubt; see the notes after the results.", "structure": {"cell": {"a": 6.591, "b": 15.734, "c": 4.156}, "sites": [["Ca", "2a", 0, 0, 0], ["Ca", "4g", 0.2853, 0.1966, 0], ["Ga", "4g", 0.1329, 0.4142, 0], ["As", "4g", 0.2432, 0.8343, 0], ["As", "4g", 0.2379, 0.5665, 0]], "relaxed_in": "r²SCAN", "starting_structure": "a calculated one from the Alexandria database"}, "values": {"filled_shells": {"Ga 4s": {"electrons_per_atom": 1.1, "centre_eV": -7.21, "lower_mark_eV": -11.8, "upper_mark_eV": -4.9}, "Ga 4p": {"electrons_per_atom": 1.9, "centre_eV": null, "lower_mark_eV": null, "upper_mark_eV": -1.9}, "As 4s": {"electrons_per_atom": 1.6, "centre_eV": -10.51, "lower_mark_eV": -11.7, "upper_mark_eV": -6.6}, "As 4p": {"electrons_per_atom": 4.3, "centre_eV": -2.29, "lower_mark_eV": -5.0, "upper_mark_eV": -1.0}}, "shares_within_0.3_eV_of_the_valence_band_top_percent": {"As 4p": 89, "Ca 3d": 6, "Ga 4p": 2, "As 4s": 1, "the rest": 2}, "shares_within_0.3_eV_of_the_conduction_band_bottom_percent": {"Ca 3d": 25, "Ga 4s": 24, "As 4p": 21, "Ga 4p": 12, "As 4s": 9, "the rest": 9}, "shares_of_the_highest_filled_state_percent": {"As 4p": 93, "Ga 4p": 3, "As 4s": 1, "Ca 3d": 1, "the rest": 2}, "shares_of_the_lowest_empty_state_percent": {"Ga 4s": 29, "As 4s": 20, "As 4p": 16, "Ca 3d": 13, "Ga 4p": 12, "the rest": 10}}, "ground_state": {"method": "r²SCAN", "program": "our DFT code", "energy_above_hull_meV_per_atom": 0, "magnetic_order": "none"}, "notes_on_the_results": {"notes": ["Part of Ga 4p lies far down, among the s bands, which pull its lower mark down to −10.8 eV, and can pull its centre too, which comes out at −4.96 eV, so neither is given as a value.", "The remaining notes are on the crystal's structure and ground state.", "Learned potentials relaxed some other structures of this formula and put them higher, and DFT didn't calculate them, so one may still be lower.", "At its size, the gap in r²SCAN is typically 20 to 40% too narrow, by our tests, and can be under half the real one."]}, "run_times": {"this_property": ["Our DFT code, r²SCAN single point with density of states, 2 runs (18 atoms, 105 k-points, 468-point k-mesh for the density of states): 44 to 50 s each on 16 vCPUs (AMD EPYC).", "Of these, the runs added for the analysis of the shells (methods run: r²SCAN) used 13 vCPU-minutes.", "Of these, the runs added for the analysis of the band edges (methods run: r²SCAN) used 12 vCPU-minutes.", "A calculation may also rest on runs that weren't added for it."]}}